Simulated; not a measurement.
{"formula": "Mg3VCl8", "space_group": "R-3m", "property": "orbital make-up of the electronic states", "method": {"name": "r²SCAN+U+rVV10 (U = 1 eV on V), with Löwdin's projections of the states", "program": "our DFT code", "known_error": "In our tests on eleven compounds of Cr to Ni, VASP's U, which acts on other orbitals than our DFT code's, gave the d states 1 to 9 points more of the valence edge, in one made the lowest empty state another band's, and moved the d states' centre up by up to 0.4 eV and the anion's p down by up to 0.6 in the five where those were compared, while another choice of orbitals often changes a share by 10 to 60% of itself."}, "notes": ["Our DFT code projects the states on free atoms' orbitals, made orthogonal by Löwdin's method, and our own script averages over energy, so counts and shares are approximate.", "A shell's centre is the mean energy of the middle 80% of its filled states, over all its element's atoms, and its marks are the means around their 10% and 90% points. Its count includes its share of the bonds, so a formally empty shell has one too.", "Energies are from the valence-band top, and states are counted down to −17 eV. A shell may have gaps between its marks, so its centre is a mean and needn't be a level. Weight in a distant band can pull a mark far out, and the centre too.", "The U lowers the filled states of the shell that it acts on and raises the empty ones, so these figures depend on its size.", "The shares of the highest filled and the lowest empty state are means over any states that are degenerate with them. Those within 0.3 eV can differ, since a flatter band nearby can outweigh that state.", "The rest of the states lies in shells that aren't named, such as most elements' outer s, or in no orbital, as between the atoms. Most metals' empty p shells aren't projected on, so their neighbours' counts and shares take in part of that weight.", "The remaining notes are on the crystal's structure and ground state.", "In our tests on five chlorides and bromides, the gap in r²SCAN with a U was up to 1.5 eV too narrow.", "r²SCAN+U+rVV10 can choose the wrong magnetic order, or give one to a crystal that really has none."], "values": {"filled_shells": {"V 3d": {"electrons_per_atom": 3.6, "centre_eV": -0.83, "lower_mark_eV": -4.4, "upper_mark_eV": 0.0}, "Cl 3p": {"electrons_per_atom": 5.7, "centre_eV": -3.7, "lower_mark_eV": -5.1, "upper_mark_eV": -2.6}}, "shares_within_0.3_eV_of_the_valence_band_top_percent": {"V 3d": 88, "Cl 3p": 10, "the rest": 2}, "shares_within_0.3_eV_of_the_conduction_band_bottom_percent": {"V 3d": 81, "Cl 3p": 13, "the rest": 6}, "shares_of_the_highest_filled_state_percent": {"V 3d": 87, "Cl 3p": 12, "the rest": 1}, "shares_of_the_lowest_empty_state_percent": {"V 3d": 81, "Cl 3p": 11, "the rest": 8}}, "structure": {"cell": {"a": 7.239, "c": 17.478}, "sites": [["Mg", "9d", 0.5, 0, 0.5], ["V", "3b", 0, 0, 0.5], ["Cl", "6c", 0, 0, 0.245], ["Cl", "18h", 0.1666, 0.8334, 0.5783]], "relaxed_in": "r²SCAN+U+rVV10 (U = 1 eV on V)", "starting_structure": "a calculated one from the Alexandria database"}, "ground_state": {"method": "r²SCAN+U+rVV10", "program": "our DFT code", "energy_above_hull_meV_per_atom": 0, "magnetic_order": "antiferromagnetic"}, "notes_on_the_results": {"notes": ["The remaining notes are on the crystal's structure and ground state.", "The crystal's relaxation began in space group C2/m with 12 atoms in the primitive cell, and ended within 0.03 Å of the higher symmetry of space group R-3m.", "The spins lie 7.2 Å or more apart and hardly couple, so they would be paramagnetic at all but the lowest temperatures."]}, "run_times": {"this_property": ["Our DFT code, r²SCAN+U+rVV10 single point with density of states (24 atoms, 48 k-points, 384-point k-mesh for the density of states, spin-polarised): 2.9 min on 16 vCPUs (Intel Xeon)."]}}